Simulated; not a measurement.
{"formula": "Sb2Te2Se", "space_group": "R3m", "property": "spin–orbit splittings at the band edges", "method": {"name": "r²SCAN with spin–orbit coupling", "program": "dft", "known_error": "In our tests on 11 semiconductors with no atom heavier than tellurium, r²SCAN's split-off energies were typically 5% under the measured ones (in Carrier and Wei, arXiv:cond-mat/0403409), while its gaps are usually too narrow, and its spin splittings have had only one test against measurement (Sakano et al., arXiv:1205.3005)."}, "notes": ["The bands, and so the gap, were made self-consistent with spin–orbit coupling, with no atom moved.", "The remaining notes are on the crystal's structure and ground state.", "The ground state's two gaps alone don't show whether spin–orbit coupling has inverted the bands.", "Without spin–orbit coupling, a narrow gap in r²SCAN+rVV10 of a compound of Sb, Te, Hg or Tl can be too wide as well as too narrow.", "With spin–orbit coupling a gap in r²SCAN+rVV10 is usually too narrow, unless the bands are inverted, so it needn't be nearer the real one than the gap without."], "caution": "Some of these results are doubtful; see the notes after them.", "structure": {"cell": {"a": 4.202, "c": 30.187}, "sites": [["Sb", "3a", 0, 0, 0], ["Sb", "3a", 0, 0, 0.1995], ["Te", "3a", 0, 0, 0.3906], ["Te", "3a", 0, 0, 0.5986], ["Se", "3a", 0, 0, 0.8178]], "relaxed_in": "r²SCAN+rVV10", "starting_structure": "a calculated one from the Alexandria database"}, "values": {"r²SCAN_gap_without_the_coupling_eV": 0.46, "r²SCAN_gap_with_the_coupling_eV": 0.16, "valence_spin_splitting_meV": 39, "valence_spin_splitting_coefficient_α_eV_Å": 1.4, "conduction_spin_splitting_meV": 110, "conduction_spin_splitting_coefficient_α_eV_Å": 3.0}, "measured": ["Measured on Sb2Te2Se (R-3m): band gap 0.34 eV (296 K, optical transmission).", "Measured on Sb2Te2Se (alloy, R-3m): band gap 0.42 eV (98 K, FTIR).", "Measured on Sb2Te2Se (alloy, R-3m): band gap 0.38 eV (4.2 K, infrared transmission)."], "ground_state": {"method": "r²SCAN+rVV10", "program": "dft", "energy_above_hull_meV_per_atom": 30, "magnetic_order": "none"}, "notes_on_the_results": {"notes": ["In so narrow a gap the coupling may have inverted the bands, which this calculation doesn't check.", "Without the coupling, the valence edge at Γ has three levels within 1.18 eV. With it, the second pair of levels there lies 954 meV lower than the first, and the third 1.50 eV lower. The closest fit to one threefold level has a split-off energy of 677 meV. That doesn't count as a value, since levels so far apart may be unrelated, and fit by chance.", "Without the coupling, the conduction edge isn't a threefold level that lies clear of the other bands, so it gets no split-off energy.", "Spins at the valence edge: the band's two branches lie 39 meV apart. The edge lies 0.016 Å⁻¹ from Γ, where time reversal makes them meet, and 14 meV higher than the band there. Near Γ they part by 2αk, with a linear coefficient α of 1.41 eV Å across [0 0 1] and next to nothing along it. The spins circle round the point at right angles to k, in Rashba's pattern. Their component along any one axis makes up at most 50% of their squared length, with each direction of k weighted by its splitting squared. By the same measure, Rashba's pattern makes up 100%.", "Spins at the conduction edge: the band's two branches lie 112 meV apart. The edge lies 0.022 Å⁻¹ from Γ, where time reversal makes them meet, and 37 meV lower than the band there. Near Γ they part by 2αk, with a linear coefficient α of 2.95 eV Å across [0 0 1] and next to nothing along it. The spins circle round the point at right angles to k, in Rashba's pattern. Their component along any one axis makes up at most 50% of their squared length, with each direction of k weighted by its splitting squared. By the same measure, Rashba's pattern makes up 100%.", "The remaining notes are on the crystal's structure and ground state.", "The crystal lies 30 meV per atom above another structure of this formula, a measured one (COD 9007591) in space group R-3m."]}, "run_times": {"this_property": ["r²SCAN single point, 2 runs (5 atoms): 7 s (100 k-points) and 11 s (338 k-points) on 4 vCPUs (AMD EPYC).", "r²SCAN single point with band energies, 4 runs (5 atoms, 169 k-points): from 7 s (bands at 11 k-points) to 15 s (bands at 88 k-points) on 4 vCPUs, summing to 42 s.", "r²SCAN+SOC single point with band energies (5 atoms, 100 k-points, with a search for the band edges over many further k-points): 19 s on 16 vCPUs (AMD EPYC).", "Together these used 9.1 vCPU-minutes."]}}